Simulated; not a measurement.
{"formula": "Sr2Ga2Sn3", "space_group": "Cmcm", "property": "Bader charges", "method": {"name": "r²SCAN, with Bader's analysis of the density", "program": "our DFT code", "known_error": "In our tests on over 100 crystals, our DFT code's and VASP's mean charges of an element differed by 0.01 e in the median, and by about 0.3 e at most, in perchlorates, where our DFT code's match a calculation with all the electrons."}, "notes": ["Sites are numbered by element in the order of the structure's list, and are given only where an element's atoms differ by 0.05 e or more.", "A Bader charge is not an oxidation state: in a salt it's usually smaller, and in an alloy it also counts how the atoms share the space.", "Our own script averages the atoms' charges, and gives any maximum of the density on a bond between two like atoms of a non-metal or metalloid to those atoms.", "Electrons between the atoms, as in an electride, count as an atom's unless the density has a maximum there.", "The values leave out spin–orbit coupling."], "values": {"mean_charges_e": {"Sr": 1.37, "Ga": -0.24, "Sn": -0.75}, "charges_of_unlike_sites_e": {"Sn1": -0.47, "Sn2": -0.89}, "mean_basin_volumes_Å3": {"Sr": 21.2, "Ga": 23.7, "Sn": 36.7}}, "structure": {"cell": {"a": 4.999, "b": 21.186, "c": 7.557}, "sites": [["Sr", "4c", 0, 0.0445, 0.25], ["Sr", "4c", 0, 0.8394, 0.25], ["Ga", "8f", 0, 0.3054, 0.5518], ["Sn", "4c", 0, 0.2152, 0.25], ["Sn", "8f", 0, 0.433, 0.0603]], "relaxed_in": "r²SCAN", "starting_structure": "a calculated one from the Alexandria database"}, "ground_state": {"method": "r²SCAN", "program": "our DFT code", "energy_above_hull_meV_per_atom": 116, "magnetic_order": "none"}, "notes_on_the_results": {"notes": ["The remaining notes are on the crystal's structure and ground state.", "Another structure of this formula, one from Alexandria in space group C2/m, lies 60 meV per atom below the crystal."]}, "run_times": {"this_property": ["Our DFT code, r²SCAN single point with Bader charges (14 atoms, 240 k-points): 28 s on 16 vCPUs (Intel Xeon)."]}}